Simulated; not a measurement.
{"material": "CuZn(110) on TiO₂(110) (brookite structure)", "family": "metal films on oxides and halides", "design": {"metal": "CuZn(110)", "substrate": "brookite-TiO2(110)"}, "interface": "CuZn(110) on TiO₂(110) (brookite structure)", "metal_structure": "caesium chloride", "model": "A clean film on a clean face, at 0 K. It is strained to a common cell with at least six of its atoms to a layer, and never to a smaller one or a multiple of that, even where the two lattices match, so it usually meets the face at many different sites. The work of adhesion is the work to part them, or twice the metal's surface energy if that is less. The contact angle follows from it by the Young–Dupré equation.", "method": "r²SCAN+rVV10 with PAW at 450 eV, in the DFT code. The learned potential PET-MAD searched for the face's reconstruction and the film's placing, and DFT relaxed the lowest that it found, with the ceramic's lower half held and the film's outer layers rigid. There is no dipole correction. Each material's crystal and surface energy, and an insulator's band edges, were calculated once beforehand, and aren't among this design's timed runs.", "check_against_measurements": {"summary": "The work of adhesion was compared with published wetting, mostly read at second hand (Harding 1970, Ogino 1973, Li 1992, Gladkikh 2015, and others). Nearly all is of liquid drops, whose works were divided by 0.78, the median ratio of the liquids' measured tensions to the calculated surface energies. On 46 pairs, changes were 0.73 J/m² off, against 0.84 for predicting none, but changes of substrate alone were no better than predicting none, and Fe, Co and Ni on silica came out about 1 J/m² too low. So the least change is supported only for a change of metal. A single contact angle, fitted to all pairs, does better, at 0.60. Pairs that reacted in the laboratory were left out, though some are allowed here, such as Ti on MgO. The angle was not scored, and the height and the barrier are unchecked. Three pairs that were found later, on Y₂O₃ and BaTiO₃, were missed by 0.4 to 0.6 J/m², and leave those figures nearly as they are. Only 16 of the listed crystals were compared, so the rest are unchecked, as are films of Sb, Bi and compounds.", "properties": {"work of adhesion": {"bar": "missed, with an error in a change of 0.73 J/m² where at most 0.45 was allowed, and 73% of signs right where 80% were needed", "least_change_taken_as_resolved": "0.8 J/m²"}}, "failed": {"a work of adhesion's change between two substrates": "an error in a change of 0.68 J/m², against a bar of 0.45 and 0.60 for predicting no change"}}, "warnings": ["A barrier below about 1 eV may be no barrier at all, since r²SCAN's Fermi level stops near its own conduction edge, which lies up to 0.8 eV below HSE06's.", "There is no Hubbard U, and no spin unless the metal is a magnet, so electrons that pass to the oxide's cations are poorly described.", "The film is perfectly ordered, and none of its elements is let gather at a face. Its contact angle is only formal."], "work_of_adhesion_J_per_m2": 0.53, "work_to_part_J_per_m2": 0.53, "work_to_part_before_sides_relax_J_per_m2": 0.73, "work_to_part_by_PET_MAD_J_per_m2": 0.39, "given_back_as_sides_relax_J_per_m2": {"film": 0.07, "ceramic": 0.13}, "contact_angle_degrees": 132, "metal_surface_energy_J_per_m2": 1.61, "ceramic_surface_energy_mean_of_both_faces_J_per_m2": 1.28, "first_layer_above_highest_ceramic_atom_angstrom": 2.08, "first_layer_to_nearest_ceramic_atom": {"Cu–Ti": {"least_angstrom": 2.96, "mean_angstrom": 3.61, "film_atoms": 10, "film_atoms_near_the_least": 2, "near_means_within_angstrom": 0.35}, "Cu–O": {"least_angstrom": 2.38, "mean_angstrom": 3.03, "film_atoms": 10, "film_atoms_near_the_least": 1, "near_means_within_angstrom": 0.35}, "Zn–Ti": {"least_angstrom": 2.96, "mean_angstrom": 3.29, "film_atoms": 10, "film_atoms_near_the_least": 5, "near_means_within_angstrom": 0.35}, "Zn–O": {"least_angstrom": 2.1, "mean_angstrom": 2.57, "film_atoms": 10, "film_atoms_near_the_least": 5, "near_means_within_angstrom": 0.35}}, "in_the_top_angstrom_of_a_cell_of_the_bare_face": "7 O and 2 Ti", "area_angstrom2": 114.3, "film_principal_strains": [0.0222, -0.0635], "angle_as_laid_between_film_shortest_in_plane_bond_and_face_shortest_repeat_degrees": 57.1, "k_mesh": [5, 1, 1], "electron_barrier_with_HSE06_edges_eV": 0.46, "ceramic_HSE06_gap_on_its_mesh_eV": 3.87, "barrier_range_over_the_middle_atoms_eV": 1.37, "barrier_definition": "The bulk's HSE06 conduction edge, lined up on the electrostatic potential at the slab's middle atoms, less the slab's r²SCAN+rVV10 Fermi level. The range is the span of those atoms' line-ups. That span is between single sites of a thin, relaxed slab, and isn't the mean's error. In 173 test designs the innermost atoms alone moved the mean by at most about 0.25 eV.", "bulk_HSE06_and_r2SCAN_edges_seconds_on_16_CPUs": 169, "crystals": ["TiO₂ is indexed in Pbca, with a = 5.121 Å, b = 9.170 Å, c = 5.443 Å, as DFT relaxed it. It started from the Crystallography Open Database's entry 9009087, which PET-MAD relaxed first.", "CuZn is indexed in Pm-3m, with a = 2.906 Å, as DFT relaxed it. It started from the Crystallography Open Database's entry 9008814, which PET-MAD relaxed first."], "structure_relaxed_by_PET_MAD": {"cell_angstrom": [[0.0, 5.443, 0.0], [-21.006, 0.0, 0.0], [0.0, 0.0, 27.522]], "elements": ["Ti", "Ti", "O", "O", "O", "O", "O", "O", "Ti", "Ti", "O", "O", "O", "O", "Ti", "Ti", "O", "O", "O", "O", "O", "O", "Ti", "Ti", "Ti", "Ti", "O", "O", "O", "O", "O", "O", "Ti", "Ti", "O", "O", "O", "O", "Ti", "Ti", "O", "O", "O", "O", "O", "O", "Ti", "Ti", "Ti", "Ti", "O", "O", "O", "O", "O", "O", "Ti", "Ti", "O", "O", "O", "O", "Ti", "Ti", "O", "O", "O", "O", "O", "O", "Ti", "Ti", "Ti", "Ti", "O", "O", "O", "O", "O", "O", "Ti", "Ti", "O", "O", "O", "O", "Ti", "Ti", "O", "O", "O", "O", "O", "O", "Ti", "Ti", "Zn", "Zn", "Zn", "Zn", "Zn", "Zn", "Zn", "Zn", "Zn", "Zn", "Cu", "Cu", "Cu", "Cu", "Cu", "Cu", "Cu", "Cu", "Cu", "Cu", "Zn", "Zn", "Zn", "Zn", "Zn", "Zn", "Zn", "Zn", "Zn", "Zn", "Cu", "Cu", "Cu", "Cu", "Cu", "Cu", "Cu", "Cu", "Cu", "Cu", "Zn", "Zn", "Zn", "Zn", "Zn", "Zn", "Zn", "Zn", "Zn", "Zn", "Cu", "Cu", "Cu", "Cu", "Cu", "Cu", "Cu", "Cu", "Cu", "Cu", "Zn", "Zn", "Zn", "Zn", "Zn", "Zn", "Zn", "Zn", "Zn", "Zn", "Cu", "Cu", "Cu", "Cu", "Cu", "Cu", "Cu", "Cu", "Cu", "Cu"], "positions_angstrom": [[-20.674, 2.935, 6.616], [-10.172, 2.935, 6.616], [-6.05, 1.974, 5.5], [-16.553, 1.974, 5.5], [-0.985, 3.722, 5.784], [-11.488, 3.722, 5.784], [-8.752, 4.314, 5.97], [-19.255, 4.314, 5.97], [-4.798, 0.796, 6.253], [-15.301, 0.796, 6.253], [-8.629, 1.864, 6.11], [-19.132, 1.864, 6.11], [-3.241, 5.202, 6.058], [-13.744, 5.202, 6.058], [-7.122, 3.183, 6.277], [-17.625, 3.183, 6.277], [-3.63, 2.246, 6.528], [-14.132, 2.246, 6.528], [-0.433, 0.994, 6.458], [-10.935, 0.994, 6.458], [-6.075, 4.71, 6.454], [-16.578, 4.71, 6.454], [-1.69, 5.083, 6.922], [-12.193, 5.083, 6.922], [-9.16, 0.308, 7.065], [-19.662, 0.308, 7.065], [-5.045, 0.899, 8.089], [-15.548, 0.899, 8.089], [-10.273, 4.433, 7.96], [-20.776, 4.433, 7.96], [-7.306, 3.223, 8.161], [-17.809, 3.223, 8.161], [-3.476, 2.324, 8.275], [-13.979, 2.324, 8.275], [-7.833, 0.509, 8.415], [-18.336, 0.509, 8.415], [-1.94, 3.429, 8.383], [-12.443, 3.429, 8.383], [-6.151, 4.905, 8.569], [-16.654, 4.905, 8.569], [-2.271, 0.665, 8.569], [-12.774, 0.665, 8.569], [-9.879, 2.006, 8.496], [-20.382, 2.006, 8.496], [-4.76, 3.627, 8.73], [-15.263, 3.627, 8.73], [-0.387, 3.238, 9.452], [-10.89, 3.238, 9.452], [-8.133, 2.206, 9.537], [-18.636, 2.206, 9.537], [-3.772, 1.822, 10.289], [-14.256, 1.83, 10.286], [-9.138, 3.436, 10.54], [-19.649, 3.418, 10.539], [-6.227, 4.79, 10.46], [-16.773, 4.74, 10.437], [-2.379, 0.536, 10.405], [-12.86, 0.565, 10.408], [-6.567, 2.038, 10.644], [-17.083, 1.996, 10.657], [-0.7, 4.914, 10.606], [-11.187, 4.93, 10.608], [-5.008, 3.14, 10.734], [-15.538, 3.115, 10.715], [-1.198, 2.176, 10.838], [-11.677, 2.201, 10.884], [-8.703, 0.999, 11.068], [-19.217, 0.971, 11.059], [-3.477, 4.553, 10.97], [-13.98, 4.579, 10.922], [-9.862, 5.118, 11.898], [-20.362, 5.09, 11.887], [-6.855, 0.366, 11.991], [-17.355, 0.319, 11.983], [-2.49, 0.764, 12.562], [-12.96, 0.763, 12.594], [-8.046, 4.477, 12.556], [-18.546, 4.398, 12.572], [-4.891, 3.252, 12.529], [-15.421, 3.251, 12.478], [-1.391, 2.199, 12.711], [-11.901, 2.234, 12.774], [-5.326, 0.343, 13.003], [-15.824, 0.331, 12.896], [-10.349, 3.6, 12.956], [-20.867, 3.552, 12.9], [-3.744, 4.666, 12.845], [-14.285, 4.707, 12.757], [-10.227, 1.123, 13.047], [-20.792, 1.091, 12.989], [-7.512, 1.77, 13.288], [-18.093, 1.629, 13.338], [-2.378, 3.528, 13.548], [-13.0, 3.501, 13.522], [-8.845, 2.521, 12.396], [-19.364, 2.489, 12.396], [-26.473, 6.379, 15.014], [-22.294, 6.416, 15.672], [-18.087, 6.457, 15.312], [-13.87, 6.4, 15.608], [-30.709, 6.379, 15.445], [-26.501, 9.102, 15.587], [-22.341, 9.18, 15.444], [-18.078, 9.202, 15.493], [-13.825, 9.108, 15.528], [-30.712, 9.13, 15.541], [-28.581, 7.716, 15.511], [-24.452, 7.706, 15.782], [-20.222, 7.837, 15.831], [-15.955, 7.817, 15.798], [-11.753, 7.708, 15.898], [-28.595, 5.017, 15.738], [-24.472, 5.123, 15.84], [-20.189, 5.053, 15.834], [-15.939, 5.038, 15.696], [-11.763, 5.091, 15.894], [-28.422, 6.422, 17.786], [-24.194, 6.414, 17.919], [-20.043, 6.43, 17.89], [-15.808, 6.409, 17.853], [-11.62, 6.406, 17.96], [-28.412, 9.09, 17.797], [-24.243, 9.128, 17.854], [-19.975, 9.145, 17.921], [-15.857, 9.158, 17.886], [-11.601, 9.129, 17.904], [-26.319, 7.722, 17.752], [-22.128, 7.82, 17.78], [-17.931, 7.749, 17.624], [-13.73, 7.794, 17.76], [-30.531, 7.75, 17.726], [-26.343, 5.067, 17.778], [-22.128, 5.009, 17.749], [-17.932, 5.12, 17.666], [-13.721, 5.023, 17.798], [-30.518, 5.055, 17.753], [-26.018, 6.413, 19.967], [-21.817, 6.413, 19.967], [-17.616, 6.413, 19.967], [-13.415, 6.413, 19.967], [-30.219, 6.413, 19.967], [-26.018, 9.135, 19.967], [-21.817, 9.135, 19.967], [-17.616, 9.135, 19.967], [-13.415, 9.135, 19.967], [-30.219, 9.135, 19.967], [-28.119, 7.774, 19.967], [-23.918, 7.774, 19.967], [-19.716, 7.774, 19.967], [-15.515, 7.774, 19.967], [-11.314, 7.774, 19.967], [-28.119, 5.053, 19.967], [-23.918, 5.053, 19.967], [-19.716, 5.053, 19.967], [-15.515, 5.053, 19.967], [-11.314, 5.053, 19.967], [-28.119, 6.413, 22.022], [-23.918, 6.413, 22.022], [-19.716, 6.413, 22.022], [-15.515, 6.413, 22.022], [-11.314, 6.413, 22.022], [-28.119, 9.135, 22.022], [-23.918, 9.135, 22.022], [-19.716, 9.135, 22.022], [-15.515, 9.135, 22.022], [-11.314, 9.135, 22.022], [-26.018, 7.774, 22.022], [-21.817, 7.774, 22.022], [-17.616, 7.774, 22.022], [-13.415, 7.774, 22.022], [-30.219, 7.774, 22.022], [-26.018, 5.053, 22.022], [-21.817, 5.053, 22.022], [-17.616, 5.053, 22.022], [-13.415, 5.053, 22.022], [-30.219, 5.053, 22.022]]}, "structure_relaxed_by_DFT": {"cell_angstrom": [[0.0, 5.443, 0.0], [-21.006, 0.0, 0.0], [0.0, 0.0, 27.522]], "elements": ["Ti", "Ti", "O", "O", "O", "O", "O", "O", "Ti", "Ti", "O", "O", "O", "O", "Ti", "Ti", "O", "O", "O", "O", "O", "O", "Ti", "Ti", "Ti", "Ti", "O", "O", "O", "O", "O", "O", "Ti", "Ti", "O", "O", "O", "O", "Ti", "Ti", "O", "O", "O", "O", "O", "O", "Ti", "Ti", "Ti", "Ti", "O", "O", "O", "O", "O", "O", "Ti", "Ti", "O", "O", "O", "O", "Ti", "Ti", "O", "O", "O", "O", "O", "O", "Ti", "Ti", "Ti", "Ti", "O", "O", "O", "O", "O", "O", "Ti", "Ti", "O", "O", "O", "O", "Ti", "Ti", "O", "O", "O", "O", "O", "O", "Ti", "Ti", "Zn", "Zn", "Zn", "Zn", "Zn", "Zn", "Zn", "Zn", "Zn", "Zn", "Cu", "Cu", "Cu", "Cu", "Cu", "Cu", "Cu", "Cu", "Cu", "Cu", "Zn", "Zn", "Zn", "Zn", "Zn", "Zn", "Zn", "Zn", "Zn", "Zn", "Cu", "Cu", "Cu", "Cu", "Cu", "Cu", "Cu", "Cu", "Cu", "Cu", "Zn", "Zn", "Zn", "Zn", "Zn", "Zn", "Zn", "Zn", "Zn", "Zn", "Cu", "Cu", "Cu", "Cu", "Cu", "Cu", "Cu", "Cu", "Cu", "Cu", "Zn", "Zn", "Zn", "Zn", "Zn", "Zn", "Zn", "Zn", "Zn", "Zn", "Cu", "Cu", "Cu", "Cu", "Cu", "Cu", "Cu", "Cu", "Cu", "Cu"], "positions_angstrom": [[-20.674, 2.935, 6.616], [-10.172, 2.935, 6.616], [-6.05, 1.974, 5.5], [-16.553, 1.974, 5.5], [-0.985, 3.722, 5.784], [-11.488, 3.722, 5.784], [-8.752, 4.314, 5.97], [-19.255, 4.314, 5.97], [-4.798, 0.796, 6.253], [-15.301, 0.796, 6.253], [-8.629, 1.864, 6.11], [-19.132, 1.864, 6.11], [-3.241, 5.202, 6.058], [-13.744, 5.202, 6.058], [-7.122, 3.183, 6.277], [-17.625, 3.183, 6.277], [-3.63, 2.246, 6.528], [-14.132, 2.246, 6.528], [-0.433, 0.994, 6.458], [-10.935, 0.994, 6.458], [-6.075, 4.71, 6.454], [-16.578, 4.71, 6.454], [-1.69, 5.083, 6.922], [-12.193, 5.083, 6.922], [-9.16, 0.308, 7.065], [-19.662, 0.308, 7.065], [-5.045, 0.899, 8.089], [-15.548, 0.899, 8.089], [-10.273, 4.433, 7.96], [-20.776, 4.433, 7.96], [-7.306, 3.223, 8.161], [-17.809, 3.223, 8.161], [-3.476, 2.324, 8.275], [-13.979, 2.324, 8.275], [-7.833, 0.509, 8.415], [-18.336, 0.509, 8.415], [-1.94, 3.429, 8.383], [-12.443, 3.429, 8.383], [-6.151, 4.905, 8.569], [-16.654, 4.905, 8.569], [-2.271, 0.665, 8.569], [-12.774, 0.665, 8.569], [-9.879, 2.006, 8.496], [-20.382, 2.006, 8.496], [-4.76, 3.627, 8.73], [-15.263, 3.627, 8.73], [-0.387, 3.238, 9.452], [-10.89, 3.238, 9.452], [-8.133, 2.206, 9.537], [-18.636, 2.206, 9.537], [-3.754, 1.852, 10.284], [-14.222, 1.874, 10.286], [-9.13, 3.476, 10.497], [-19.644, 3.453, 10.496], [-6.209, 4.838, 10.434], [-16.756, 4.785, 10.413], [-2.377, 0.535, 10.431], [-12.837, 0.579, 10.438], [-6.558, 2.096, 10.638], [-17.072, 2.054, 10.649], [-0.704, 4.926, 10.576], [-11.188, 4.941, 10.584], [-4.98, 3.174, 10.75], [-15.51, 3.149, 10.731], [-1.165, 2.188, 10.825], [-11.616, 2.209, 10.888], [-8.691, 1.023, 11.032], [-19.194, 0.99, 11.016], [-3.49, 4.58, 10.96], [-13.993, 4.619, 10.902], [-9.829, 5.132, 11.864], [-20.338, 5.095, 11.848], [-6.835, 0.414, 11.984], [-17.344, 0.36, 11.968], [-2.485, 0.784, 12.519], [-12.939, 0.78, 12.545], [-8.031, 4.493, 12.524], [-18.534, 4.416, 12.53], [-4.88, 3.285, 12.543], [-15.434, 3.31, 12.491], [-1.371, 2.22, 12.737], [-11.88, 2.26, 12.846], [-5.313, 0.39, 12.986], [-15.795, 0.42, 12.836], [-10.341, 3.609, 12.934], [-20.854, 3.556, 12.856], [-3.746, 4.718, 12.88], [-14.29, 4.775, 12.758], [-10.155, 1.108, 13.046], [-20.744, 1.084, 12.939], [-7.491, 1.799, 13.241], [-18.082, 1.651, 13.303], [-2.36, 3.56, 13.506], [-13.006, 3.533, 13.465], [-8.814, 2.555, 12.349], [-19.344, 2.503, 12.35], [-26.505, 6.346, 15.071], [-22.311, 6.415, 15.581], [-18.096, 6.451, 15.3], [-13.893, 6.386, 15.545], [-30.747, 6.368, 15.251], [-26.512, 9.114, 15.494], [-22.354, 9.154, 15.407], [-18.09, 9.203, 15.498], [-13.846, 9.103, 15.461], [-30.757, 9.118, 15.423], [-28.608, 7.712, 15.573], [-24.475, 7.688, 15.771], [-20.236, 7.817, 15.812], [-15.978, 7.807, 15.771], [-11.771, 7.681, 15.834], [-28.642, 5.007, 15.746], [-24.481, 5.099, 15.801], [-20.206, 5.045, 15.8], [-15.952, 5.038, 15.686], [-11.782, 5.087, 15.854], [-28.487, 6.401, 17.786], [-24.254, 6.398, 17.87], [-20.102, 6.413, 17.838], [-15.849, 6.402, 17.805], [-11.675, 6.4, 17.908], [-28.467, 9.077, 17.781], [-24.316, 9.114, 17.805], [-20.035, 9.139, 17.87], [-15.9, 9.146, 17.836], [-11.644, 9.108, 17.837], [-26.39, 7.696, 17.628], [-22.19, 7.808, 17.722], [-17.978, 7.746, 17.614], [-13.785, 7.788, 17.678], [-30.583, 7.727, 17.593], [-26.406, 5.056, 17.709], [-22.197, 4.999, 17.663], [-17.977, 5.109, 17.666], [-13.763, 5.013, 17.728], [-30.58, 5.048, 17.641], [-25.998, 6.401, 19.888], [-21.797, 6.401, 19.888], [-17.596, 6.401, 19.888], [-13.395, 6.401, 19.888], [-30.199, 6.401, 19.888], [-25.998, 9.123, 19.888], [-21.797, 9.123, 19.888], [-17.596, 9.123, 19.888], [-13.395, 9.123, 19.888], [-30.199, 9.123, 19.888], [-28.098, 7.762, 19.888], [-23.897, 7.762, 19.888], [-19.696, 7.762, 19.888], [-15.495, 7.762, 19.888], [-11.294, 7.762, 19.888], [-28.098, 5.041, 19.888], [-23.897, 5.041, 19.888], [-19.696, 5.041, 19.888], [-15.495, 5.041, 19.888], [-11.294, 5.041, 19.888], [-28.098, 6.401, 21.943], [-23.897, 6.401, 21.943], [-19.696, 6.401, 21.943], [-15.495, 6.401, 21.943], [-11.294, 6.401, 21.943], [-28.098, 9.123, 21.943], [-23.897, 9.123, 21.943], [-19.696, 9.123, 21.943], [-15.495, 9.123, 21.943], [-11.294, 9.123, 21.943], [-25.998, 7.762, 21.943], [-21.797, 7.762, 21.943], [-17.596, 7.762, 21.943], [-13.395, 7.762, 21.943], [-30.199, 7.762, 21.943], [-25.998, 5.041, 21.943], [-21.797, 5.041, 21.943], [-17.596, 5.041, 21.943], [-13.395, 5.041, 21.943], [-30.199, 5.041, 21.943]]}, "run_times": ["search of a film's placings with PET-MAD (176 atoms): 134 s on 16 vCPUs (Intel Xeon).", "r²SCAN+rVV10 relaxation of a slab, 5 runs (80 to 176 atoms): 47 to 358 s each on 16 vCPUs (AMD EPYC).", "r²SCAN+rVV10 levels of a slab (176 atoms): 118 s on 16 vCPUs (AMD EPYC)."]}